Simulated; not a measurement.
{"property": "XPS core-level shifts at a defect", "host": "monoclinic HfO₂", "formula": "HfO2", "space_group": "P2_1/c", "defect": "an interstitial H next to an interstitial O", "symbol": "H_i–O_i(+1)", "charge": 1, "series": ["Core-level shifts of the host's atoms around an interstitial guest next to an interstitial O in monoclinic HfO₂"], "method": "Every value is calculated by DFT, and not measured, in the plane-wave PAW program VASP 6.6.1. The cell has 144 sites, on a lattice from r²SCAN in our DFT code, with one mean-value k-point, a cutoff of 410 eV and the PAW files H, Hf_sv_GW and O. The start is the lowest state of this charge in an earlier search of many sites, shapes and spins, in r²SCAN and HSE06. Its relaxation is in the meta-GGA r²SCAN, as a closed shell. That state's bonds, charges and core levels are used to choose at most three atoms, within 5.5 Å of the defect. On that structure, r²SCAN, the screened hybrid HSE06 and the GGA PBEsol give each one's binding energy as the difference of two total energies (ΔSCF), without and with a whole core hole. Its electron leaves the cell, the valence electrons relax, and the atoms and the other core electrons are held. The hole has no spin, and there is no spin–orbit coupling. Such an energy holds a constant of the PAW file, so only its shift is given, from a reference in the same supercell. Our own code aligns each cell with the perfect one by its far atoms' core levels, and takes out the potential of a charged defect's images, as Kumagai and Oba's point charges (Phys. Rev. B 89, 195205) in the crystal's calculated static permittivity. Bader charges are from critic2, with the smooth valence density summed in the whole density's basins, so they can differ from all-electron ones. The warm-ups start from neutral atoms' density, which in a charged cell draws a harmless warning from VASP's mixer (BRMIX).", "definitions": "A positive shift is to a higher binding energy. It's that between two peaks of one sample, with one Fermi level, in the limit of few defects. A defect that moves the Fermi level also moves all the peaks together, which isn't counted. A charged defect's own potential is counted, with no screening by free carriers or by a nearby defect of the other sign. The initial-state part is from the Kohn–Sham core level in the ground state, and the screening part is the rest, which is negative where the electrons screen the hole better than at the reference. The final state is the one that an SCF with a closed shell reached, and there are no satellites, widths or intensities. Few atoms lie beside a dilute defect, so a shift doesn't show that its peak could be seen. A small v is a vacancy.", "lab_check": "This method missed its lab check, whose mark was a mean miss of 25%. On 36 shifts of a host's atom with one or two known bonds changed, r²SCAN's mean miss was 0.63 eV, or 56% of the measured shifts' mean size (59% in HSE06 and 52% in PBEsol). Of the 34 that were measured at 0.3 eV or more, it gave 33 the right sign and 1 almost no shift, but it gave the smaller shift of Si–H in silicon the wrong sign. All are lines of O, C, Si, Ge or As, so no metal's line was checked, and none was measured at a lone defect in a bulk crystal. They are of the same bond at a surface, at an interface or in a film, where its strain, screening and charge differ. Our shift was too large in 13 of the 14 where our defect was charged (mostly O–H), and too small in 15 of the 22 where it was neutral. On 6 shifts between two forms of a guest, mostly in heavily doped or implanted samples, r²SCAN's mean miss was 2.55 eV (89%), with every sign right. Most of that miss is from two shifts in SiO₂ between forms of opposite charge, which it made about 2.5 times too large.", "known_error": "In our tests in r²SCAN, a cell about twice as large moved 35 shifts at 16 charged defects by a mean 0.02 eV (1.5% of their mean size) and at most 0.08, and 12 shifts at 6 neutral ones by a mean 0.04 eV (6%) and at most 0.15, at a deep defect in silicon. A cutoff of 600 eV with harder PAW files for the light elements moved 20 shifts by a mean 0.01 eV (0.7%). Like atoms' core levels in the perfect cells differ by up to 0.04 eV, and mostly by under 0.01, so a shift of under 0.1 eV means little. Searching 61 defects again, with three times the random moves, found a lower state at 7 of their 183 stable charges (4%).", "notes": ["H has no core level.", "In our tests on a few gas molecules, this PAW file for Hf, with its frozen core, made Hf 4f shifts from the HfO₂ molecule's line about 0.3 eV (19%) larger than all-electron ΔSCF's in PySCF."], "lines": [{"line": "Hf 4f", "atom": "Hf6", "which": "the Hf whose bonds the defect changes most, or one of several such, which is on or near a site of its own, 2.1 Å from the nearest part of the defect", "neighbours_in_r²SCAN": "8 O at 2.05 to 2.30 Å", "Bader_charge_in_r²SCAN_e": 2.65, "against": "the line of Hf in the perfect crystal", "shift_eV": {"r²SCAN": 0.43, "HSE06": 0.46, "PBEsol": 0.38}, "agreement_between_methods": "The three methods agree on the sign. They span 0.08 eV, or 19% of their mean size.", "parts_in_r²SCAN_eV": {"initial_state": 0.46, "screening": -0.03}, "alignment_and_images_included_in_r²SCAN_eV": 0.24, "reference_sites_in_r²SCAN": [{"neighbours": "7 O at 2.04 to 2.25 Å", "Bader_charge_e": 2.65}]}, {"line": "O 1s", "atom": "O3", "which": "an O that is bonded to H, and is on or near a site of its own, 1.0 Å from the nearest part of the defect", "neighbours_in_r²SCAN": "1 H at 0.98 Å, 3 Hf at 2.19 to 2.30 Å and 2 O at 2.51 to 2.53 Å", "Bader_charge_in_r²SCAN_e": -1.33, "against": "the line of O on the same kind of site in the perfect crystal", "shift_eV": {"r²SCAN": 2.34, "HSE06": 2.38, "PBEsol": 2.16}, "shift_from_the_mean_line_of_all_its_sites_eV": {"r²SCAN": 2.1, "HSE06": 2.12, "PBEsol": 1.93}, "agreement_between_methods": "The three methods agree on the sign. They span 0.22 eV, or 10% of their mean size.", "parts_in_r²SCAN_eV": {"initial_state": 1.69, "screening": 0.65}, "alignment_and_images_included_in_r²SCAN_eV": 0.25, "reference_sites_in_r²SCAN": [{"share": 0.5, "neighbours": "4 Hf at 2.14 to 2.25 Å", "Bader_charge_e": -1.35, "shift_from_the_mean_eV": 0.24}, {"is_this_atom's": true, "share": 0.5, "neighbours": "3 Hf at 2.04 to 2.14 Å", "Bader_charge_e": -1.29, "shift_from_the_mean_eV": -0.24}]}, {"line": "O 1s", "atom": "O4", "which": "of the O at and around the defect, the one with the largest initial-state shift, which is bonded to the defect's own O", "neighbours_in_r²SCAN": "1 O at 1.50 Å and 3 Hf at 2.20 to 2.21 Å", "Bader_charge_in_r²SCAN_e": -0.71, "against": "the line of O on the same kind of site in the perfect crystal", "note": "With the hole the lowest empty level lies only 0.16 eV in PBEsol above the highest filled one, at this k-point. So some charge may have fallen towards that hole, or another final state may lie close by, and this shift is less sure.", "shift_eV": {"r²SCAN": 2.86, "HSE06": 3.02, "PBEsol": 2.76}, "shift_from_the_mean_line_of_all_its_sites_eV": {"r²SCAN": 2.62, "HSE06": 2.76, "PBEsol": 2.52}, "agreement_between_methods": "The three methods agree on the sign. They span 0.26 eV, or 9% of their mean size.", "parts_in_r²SCAN_eV": {"initial_state": 2.8, "screening": 0.06}, "alignment_and_images_included_in_r²SCAN_eV": 0.24, "reference_sites_in_r²SCAN": [{"share": 0.5, "neighbours": "4 Hf at 2.14 to 2.25 Å", "Bader_charge_e": -1.35, "shift_from_the_mean_eV": 0.24}, {"is_this_atom's": true, "share": 0.5, "neighbours": "3 Hf at 2.04 to 2.14 Å", "Bader_charge_e": -1.29, "shift_from_the_mean_eV": -0.24}]}], "structure_in_r²SCAN": {"shape": "One H lies between the sites, with 1 O at 0.98 Å. One O lies 0.96 Å from a 3-fold site of O, with 1 O at 1.50 Å and 3 Hf at 2.15 to 2.89 Å. Those two atoms are 3.44 Å apart. The site of O that holds O and O is of kind 2 of 2, which has 3 Hf at 2.04 to 2.14 Å in the perfect crystal.", "largest_force_eV_per_Å": 0.02, "triplet_above_the_closed_shell_at_this_structure_and_k_point_eV": 3.6, "nearest_and_most_shifted_atoms": {"columns": "atom, x, y and z (Å from the defect's middle), Bader charge (e), and initial-state shift (eV; Hf 4f and O 1s) from its own site in the perfect crystal, or for one of the defect's own atoms from its reference", "rows": ["H1 -0.326 1.099 1.281 +0.64 –", "O2 0.326 -1.099 -1.281 -0.71 +2.13", "O3 -0.018 0.337 0.750 -1.33 +1.69", "O4 0.820 -0.398 -2.507 -0.71 +2.80", "O5 0.700 2.665 1.452 -1.31 +0.24", "Hf6 -0.653 0.807 -1.406 +2.65 +0.46", "Hf7 2.310 -1.893 -1.878 +2.67 +0.44", "O8 -2.080 2.168 2.351 -1.36 +0.20", "O9 -1.680 2.280 -0.247 -1.35 +0.35", "Hf10 2.002 1.201 0.742 +2.64 +0.39", "O11 1.213 -3.514 -1.225 -1.28 +0.02", "O12 -0.333 -0.847 3.102 -1.29 +0.13", "Hf13 -1.096 -1.513 1.201 +2.66 +0.45", "O14 -2.173 -0.391 -0.427 -1.35 +0.20", "Hf15 -1.034 3.776 1.168 +2.65 +0.19", "O16 -1.683 -0.336 -3.064 -1.35 +0.28", "O17 -2.110 -2.986 2.352 -1.34 +0.36"]}, "primitive_cell_Å": ["5.1136 0.0000 -0.0068", "0.0000 5.1816 0.0000", "-0.8647 0.0000 5.2237"], "supercell_matrix": [[-1, 2, -1], [1, 2, 1], [2, -1, -1]], "nearest_image_Å": 12.4}, "run_times": ["r²SCAN relaxation in VASP, with core levels and a triplet's single point (146 atoms): 1,064 s on 16 vCPUs (AMD EPYC).", "r²SCAN relaxation of the perfect cell in VASP, with core levels and Bader charges (144 atoms): 341 s on 16 vCPUs (AMD EPYC).", "r²SCAN single point in VASP, and its Bader charges in critic2, 2 runs (144 to 146 atoms): 189 to 274 s each on 16 vCPUs (AMD EPYC, Intel Xeon).", "r²SCAN single points without a core hole and with each, in VASP, from a semilocal warm-up, 3 runs (144 to 146 atoms): 580 to 968 s each on 16 vCPUs (AMD EPYC).", "HSE06 single point without a core hole, in VASP, from a semilocal warm-up, 2 runs (144 to 146 atoms): 1,096 to 2,186 s each on 16 vCPUs (AMD EPYC, Intel Xeon).", "HSE06 single point with a core hole, in VASP, from a semilocal warm-up, 6 runs (144 to 146 atoms): 1,071 to 1,970 s each on 16 vCPUs (AMD EPYC, Intel Xeon).", "PBEsol single points without a core hole and with each, in VASP, from a semilocal warm-up, 3 runs (144 to 146 atoms): 370 to 743 s each on 16 vCPUs (AMD EPYC).", "PBEsol single point without a core hole, in VASP, from a semilocal warm-up (144 atoms): 222 s on 16 vCPUs (AMD EPYC)."]}